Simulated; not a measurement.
{"title": "A matched pair for the selective deposition of HfO₂: HfCp(OMe)₃, with SiMe₃(NMe₂) as the inhibitor, on Ru(0001) and on HfO₂", "precursor": "HfCp(OMe)₃ [(cyclopentadienyl)trimethoxohafnium]", "inhibitor": "SiMe₃(NMe₂) [(dimethylamino)trimethylsilane]", "co-reactant": "H₂O [water]", "series": ["Selective deposition: each precursor, after SiMe₃(NMe₂) [(dimethylamino)trimethylsilane], on two surfaces. The first is bare Ru(0001), and the second is amorphous HfO₂ with 6.7 OH per nm²", "Selective deposition: HfCp(OMe)₃ [(cyclopentadienyl)trimethoxohafnium], after each inhibitor, on two surfaces. The first is bare Ru(0001), and the second is amorphous HfO₂ with 6.7 OH per nm²"], "method": "Plane-wave PAW DFT, on periodic slabs. Learned potentials quenched any glass and proposed the poses and paths, and r²SCAN+rVV10 refined the lowest, so it gives the structures, bond lengths and charges. The other functionals' energies are single points on those structures, with hybrids only where the slab has a gap. A lower pose or path may exist, and only a few sorts of first reaction were searched. On a layer those were up to three sorts at what is left of the surface, and one attack on the inhibitor.", "known_errors": "Such calculations failed our test of whether they predict a measured selectivity. A kinetic rule, which we fixed beforehand, turned their energies into a call of growth on one surface, on the other, or with no selectivity. It was right for 22 of 50 published cases (44%), where always saying “no selectivity” is right for 25. Of the 25 selective cases it got 6 and had 3 backwards, and it called 9 of the other 25 selective. Where all the functionals agreed it was right for 19 of 38. On 24 further cases it got 11, as does that same guess. This tests the slabs, the energies and that rule together, and says nothing of any one energy's accuracy. The simpler comparisons of rates that are given here weren't tested themselves, and neither they nor the methods' agreement should be read as a forecast of whether or where a film grows. Each surface is one small, ideal patch, which is taken to stay as it is. A rate is that of the most reactive site that was found, however scarce, so a face with few such sites can seem as reactive as one with many. Steps, grain boundaries, dirt, later reactions, the precursor's decomposition in the gas and the growth of nuclei are left out, so a ratio of first steps' rates isn't a film's selectivity. This method's transition states missed our check against measurements: r²SCAN+rVV10 put 18 of 19, mostly of small molecules on silicon and metals, lower against the gas than experiments do, and was off by 0.38 eV on average (76% of their mean size, or 3.7 decades in a rate at 250 °C), and rev-vdW-DF2 by 0.30 eV (59%). A second check judged r²SCAN+rVV10's mean errors by pass marks that we fixed beforehand. Its measurements are mostly of small molecules, and its desorptions mostly of weakly bound ones, near 200 K. The 55 free-energy barriers to desorption from metals were 22% off, mostly too high, which passes, but is no better than guessing one value for all (rev-vdW-DF2 was 30% off, mostly too low, and misses). Without Au and Ag r²SCAN+rVV10's error is 32%, which would miss. The 31 on bare oxides and graphite were 18% off, which passes (rev-vdW-DF2 was 29% off, and misses). The 20 prefactors of desorption were 1.5 decades off, mostly too high, which only just passes, but is no better than guessing one value for all. The 16 free-energy barriers to a first reaction on metals were 26% off, mostly too low, which misses (rev-vdW-DF2 was 26% off, mostly too low, and misses). The 14 free-energy barriers to a layer's decomposition on metals were 51% off, mostly too high, which misses, and is no better than guessing one value for all (rev-vdW-DF2 was 50% off, and misses). The worst was four times too high, in a perfect layer that left its fragments no free site, and 3 more layers gave no value. The 10 chances that a precursor reacts at a collision were 4.2 decades off, too high in 8, which misses, and is no better than guessing one value for all (rev-vdW-DF2 was 4.0 decades off, too high in 8, and misses). About half of those references are our estimates from the dose that saturates a face, whereas the calculation is for its best site. The 12 chances that H₂ or CH₄ reacts at a collision with a metal were 1.6 decades off, too high in 12, which passes (rev-vdW-DF2 was 1.0 decades off, too high in 10, and passes). The 43 full layers' densities were 27% off, which misses. On metals the outcome was right for 42 of 43 molecules that react on heating, and 18 of 27 that leave whole, which misses. Another 5 of its slowest cases hadn't ended. No rate was checked for a precursor of Mo, Ru or Hf, on a native oxide, or for any precursor on a layer.", "definitions": "Energies are electronic ones, in eV, with no zero-point term. A binding energy, a top and a reaction energy count from the surface and the molecule apart, and are negative where they lie lower. A reaction's top is its highest saddle, or what stands in for one, and its products may lie higher still. Its barrier is that top above the whole molecule's bound state, as it's given. No barrier was searched between that state and the gas or a path's start, so the desorption barrier is taken as the binding's size. A reaction's values are those of the site where its path was followed, and its product may lie lower at another. A table of the fastest reaction's rates takes each method's own fastest at each temperature. But on a layer each reaction's way in from the gas was followed too, and gives the top where it's the harder step. A layer's loss counts from the intact layer, with any co-reactant apart. It's that of one of the better-held molecules, so a weaker one may go sooner, and the last ones later. A method that has no value for it is given r²SCAN+rVV10's in the fates. Those and the uptakes are a freshly dosed layer's, before any co-reactant. A star marks what is bound to the surface, and ·H a molecule or ligand that has taken up a hydrogen.", "rates": {"about": "Rates are by transition-state theory, from each named method's energies on r²SCAN+rVV10's structures, with a value for each temperature. The spread is the range of the methods' logarithms. rev-vdW-DF2 and optB88-vdW are close kin, so their agreement shows little. Gases are ideal, with their translation, rigid rotation, symmetry number and spin. Calculated vibrations are r²SCAN+rVV10's harmonic ones, of the whole molecule and of the surface's light atoms that it engages. A small imaginary one counts as real, and any under 50 cm⁻¹ is raised to that. Estimated vibrations come from a rule of ours, which turns a gas's rigid motions into soft vibrations and is fitted to calculated ones, so their prefactors are only typical ones. On 919 calculated states, most of them outside that fit, it misses the free energy's thermal part by 12% on average (about 13-fold in a rate at 280 °C), and by far more with bulky ligands, so it's shifted to match a like calculated state where there is one. For a bulky precursor that is bonded or reacting on an insulator's layer, that shift instead comes from fits of ours to how tightly its structure is held, made on about 4,000 calculated states. With each face left out in turn, they miss those states' thermal part by 5% on average (about threefold in a rate at 250 °C). They're less sure in the most crowded states, and at a top that is no saddle. On a conductor's layer the same fits are used, and are less sure, since they were made on insulators. They're corrected there by half of their mean miss on the clean face, for that precursor or else for others. Every site is taken to cover 0.2 nm², to match the calculated one, to ignore its neighbours and to trap each molecule that strikes it while it's empty. Desorption follows from that by detailed balance. “At once” marks a constant over kT/h, about 10¹³ s⁻¹, where this theory fails and no spread is given. A reaction's rate is how fast an unreacted site is converted for good, if that were its only reaction. A product can fall back until its by-product leaves, or until a further step uses it up, which is assumed to take a second. Only the time that a site spends unreacted is counted, so a rate can exceed that step's. A layer's group that leaves as a molecule counts as lost only once it's in the gas. An H atom that splits off an arriving molecule on a metal is assumed not to return. The rate includes the wait for a molecule, so it can't exceed the collisions, and methods that all reach that limit may still differ on the barrier. Tunnelling, other conformers and a weakly bound molecule's free gliding are left out, so the spread isn't the whole error. These are single steps on an ideal face, and not rates of growth.", "celsius": [150, 250, 350], "pressures_Pa": {"precursor": 10, "inhibitor": 100, "co-reactant": 100}}, "surfaces": {"Ru(0001)": {"is": "bare Ru(0001)", "work_function_eV": {"r²SCAN+rVV10": 5.15}}, "HfO₂": {"is": "amorphous HfO₂ with 6.7 OH per nm²", "note": "This is one patch of 1.2 nm² of one glass, whose sites differ from each other and from other patches'.", "slab's_band_edges_from_the_vacuum_eV": {"r²SCAN+rVV10": {"highest_filled": -5.69, "lowest_empty": -1.4}, "HSE06-D3(BJ)": {"highest_filled": -6.39, "lowest_empty": -1.07}}}}, "precursor_on_the_clean_surfaces": {"Ru(0001)": {"cell": "1.01 nm², 64 atoms before the gas, 3×3 k-points and 540 eV", "whole_molecule": {"held_by": "4 bonds between its Hf and the face's Ru and 3 bonds between its O and the face's Ru", "shortest_distances_Å": {"its Hf to the face's Ru": 2.62, "its O to the face's Ru": 2.1}, "its_most_stretched_bond": "Hf–O, by 12%", "bader_charge_of_the_bound_molecule_e": -0.2, "binding_energy_eV": {"r²SCAN+rVV10": -3.01, "rev-vdW-DF2": -2.38, "optB88-vdW": -2.47, "spread": "0.63 eV (21%)"}, "vibrations": "calculated", "desorption": {"log10_prefactor_per_second_at_250_C": 22.9, "log10_rate_constant_per_second": {"r²SCAN+rVV10": [-12.2, -5.5, -1.0], "rev-vdW-DF2": [-4.7, 0.6, 4.2], "optB88-vdW": [-5.7, -0.2, 3.5], "spread": [7.5, 6.1, 5.2]}}}, "fastest_reaction_by_r²SCAN+rVV10_at_250_C": {"equation": "HfCp(OMe)₃ → C₈H₁₃HfO₃* + H*, by C–H scission", "doubts": ["Some of these results are doubtful; see the notes after them."], "sort": "scission of one of its C–H bonds", "lengths_at_its_top_Å": {"C–H, parting": 1.5}, "bader_charge_of_the_gas's_atoms_at_its_end_e": -0.89, "barrier_eV": {"r²SCAN+rVV10": 0.53, "rev-vdW-DF2": 0.54, "optB88-vdW": 0.65, "spread": "0.12 eV (23%)"}, "top_eV": {"r²SCAN+rVV10": -2.48, "rev-vdW-DF2": -1.84, "optB88-vdW": -1.82, "spread": "0.66 eV (27%)"}, "vibrations": "calculated", "log10_prefactor_per_second_at_250_C": 13.0, "notes_on_the_results": {"doubts": ["By r²SCAN+rVV10 at 250 °C its H could return within a second, so its rate holds only if that H is carried off.", "On its path the molecule comes near its periodic image, so the values include that contact."]}}, "log10_rate_of_the_fastest_reaction_per_site_per_second": {"r²SCAN+rVV10": [4.1, 4.1, 4.1], "rev-vdW-DF2": [4.1, 4.1, 4.1], "optB88-vdW": [4.1, 4.1, 4.1], "spread": [0.0, 0.0, 0.0]}, "other_reactions": [{"equation": "HfCp(OMe)₃ → Hf(C₅H₅)(OMe)₂* + OMe*", "doubts": ["Some of these results are doubtful; see the notes after them."], "notes_on_the_results": {"doubts": ["At 250 °C its product mostly falls back.", "Its reaction energy is that of a lower form of the product, to which no way was calculated."]}}]}, "HfO₂": {"cell": "1.19 nm², 105 atoms before the gas, 1×1 k-points and 540 eV", "whole_molecule": {"held_by": "2 bonds between its O and the face's Hf, 2 bonds between its Hf and the face's O and 2 hydrogen bonds between its O and the face's H", "shortest_distances_Å": {"its O to the face's Hf": 2.15, "its Hf to the face's O": 2.15, "its O to the face's H": 1.72}, "its_most_stretched_bond": "Hf–O, by 13%", "bader_charge_of_the_bound_molecule_e": 0.02, "binding_energy_eV": {"r²SCAN+rVV10": -2.9, "rev-vdW-DF2": -2.28, "optB88-vdW": -2.66, "HSE06-D3(BJ)": -2.79, "ωB97M-V": -3.03, "spread": "0.75 eV (26%)"}, "vibrations": "calculated", "desorption": {"log10_prefactor_per_second_at_250_C": 24.8, "log10_rate_constant_per_second": {"r²SCAN+rVV10": [-8.3, -2.0, 2.3], "rev-vdW-DF2": [-0.9, 4.0, 7.3], "optB88-vdW": [-5.4, 0.3, 4.3], "HSE06-D3(BJ)": [-6.9, -0.8, 3.3], "ωB97M-V": [-9.8, -3.2, 1.3], "spread": [8.9, 7.2, 6.0]}}}, "fastest_reaction_by_r²SCAN+rVV10_at_250_C": {"equation": "O–H* + HfCp(OMe)₃ → O–Hf(C₅H₅)(OMe)₂* + MeOH", "sort": "exchange of its OMe with the face's O–H", "lengths_at_its_top_Å": {"O–H, parting": 1.33, "H–O, forming": 1.14, "Hf–O, forming": 2.13}, "barrier_eV": {"r²SCAN+rVV10": 0.91, "rev-vdW-DF2": 0.78, "optB88-vdW": 0.8, "HSE06-D3(BJ)": 0.85, "ωB97M-V": 0.97, "spread": "0.19 eV (21%)"}, "top_eV": {"r²SCAN+rVV10": -2.0, "rev-vdW-DF2": -1.5, "optB88-vdW": -1.86, "HSE06-D3(BJ)": -1.93, "ωB97M-V": -2.05, "spread": "0.55 eV (27%)"}, "reaction_energy_with_the_by_product_in_the_gas_eV": {"r²SCAN+rVV10": -1.42, "rev-vdW-DF2": -1.11, "optB88-vdW": -1.35, "HSE06-D3(BJ)": -1.52, "ωB97M-V": -1.5, "spread": "0.41 eV (29%)"}, "the_same_with_the_product_settled_to_a_lower_form_which_the_rates_do_not_use_eV": {"r²SCAN+rVV10": -1.6, "rev-vdW-DF2": -1.27, "optB88-vdW": -1.51, "HSE06-D3(BJ)": -1.71, "ωB97M-V": -1.67, "spread": "0.44 eV (27%)"}, "vibrations": "calculated", "log10_prefactor_per_second_at_250_C": 13.7, "notes_on_the_results": {"doubts": ["A neighbouring proton served, and at the path's end its group hasn't got the reacting group's own in return."]}}, "log10_rate_of_the_fastest_reaction_per_site_per_second": {"r²SCAN+rVV10": [1.8, 4.0, 4.1], "rev-vdW-DF2": [4.1, 4.1, 4.0], "optB88-vdW": [3.6, 4.1, 4.1], "HSE06-D3(BJ)": [3.8, 4.1, 4.1], "ωB97M-V": [1.3, 3.9, 4.1], "spread": [2.8, 0.2, 0.1]}, "other_reactions": [{"equation": "O–H* + HfCp(OMe)₃ → O–Hf(OMe)₃* + CpH", "r²SCAN+rVV10": {"reaction_energy_with_the_by_product_in_the_gas_eV": -1.61, "the_same_with_the_product_settled_to_a_lower_form_which_the_rates_do_not_use_eV": -1.75}}, {"equation": "HfCp(OMe)₃ → Hf(C₅H₅)(OMe)₂* + OMe*", "r²SCAN+rVV10": {"reaction_energy_eV": -2.4}, "notes_on_the_results": {"doubts": ["At 250 °C its product mostly falls back.", "A path with a saddle 0.42 eV lower was passed over, for its poorer product or its other stages."]}}]}}, "inhibitor_on_the_clean_surfaces": {"Ru(0001)": {"cell": "1.01 nm², 64 atoms before the gas, 3×3 k-points and 510 eV", "whole_molecule": {"held_by": "1 bond between its N and the face's Ru", "shortest_distances_Å": {"its N to the face's Ru": 2.35}, "its_most_stretched_bond": "Si–N, by 5%", "bader_charge_of_the_bound_molecule_e": 0.03, "binding_energy_eV": {"r²SCAN+rVV10": -1.45, "rev-vdW-DF2": -1.1, "optB88-vdW": -1.15, "spread": "0.35 eV (24%)"}, "vibrations": "calculated", "desorption": {"log10_prefactor_per_second_at_250_C": 18.7, "log10_rate_constant_per_second": {"r²SCAN+rVV10": [1.7, 5.0, 7.2], "rev-vdW-DF2": [5.9, 8.4, 10.0], "optB88-vdW": [5.3, 7.9, 9.6], "spread": [4.2, 3.4, 2.8]}}}, "fastest_reaction_by_r²SCAN+rVV10_at_250_C": {"equation": "SiMe₃(NMe₂) → C₅H₁₄NSi* + H*, by C–H scission", "doubts": ["Some of these results are doubtful; see the notes after them."], "sort": "scission of one of its C–H bonds", "lengths_at_its_top_Å": {"C–H, parting": 1.45}, "bader_charge_of_the_gas's_atoms_at_its_end_e": -0.6, "barrier_eV": {"r²SCAN+rVV10": 0.3, "rev-vdW-DF2": 0.34, "optB88-vdW": 0.47, "spread": "0.17 eV (57%)"}, "top_eV": {"r²SCAN+rVV10": -1.16, "rev-vdW-DF2": -0.77, "optB88-vdW": -0.69, "spread": "0.47 eV (41%)"}, "vibrations": "calculated", "log10_prefactor_per_second_at_250_C": 12.0, "notes_on_the_results": {"doubts": ["Its reaction energy is that of a lower form of the product, to which no way was calculated."]}}, "log10_rate_of_the_fastest_reaction_per_site_per_second": {"r²SCAN+rVV10": [5.4, 5.3, 5.3], "rev-vdW-DF2": [5.4, 5.3, 5.1], "optB88-vdW": [5.4, 5.2, 4.7], "spread": [0.0, 0.1, 0.6]}, "other_reactions": [{"equation": "SiMe₃(NMe₂) → SiMe₃* + NMe₂*", "doubts": ["Some of these results are doubtful; see the notes after them."], "notes_on_the_results": {"doubts": ["No path was found.", "On its path the molecule comes near its periodic image, so the values include that contact.", "Its reaction energy is that of a lower form of the product, to which no way was calculated."]}}]}, "HfO₂": {"cell": "1.19 nm², 105 atoms before the gas, 1×1 k-points and 540 eV", "whole_molecule": {"held_by": "1 bond between its N and the face's Hf", "shortest_distances_Å": {"its N to the face's Hf": 2.73}, "its_most_stretched_bond": "Si–N, by 4%", "bader_charge_of_the_bound_molecule_e": 0.02, "binding_energy_eV": {"r²SCAN+rVV10": -1.17, "rev-vdW-DF2": -0.89, "optB88-vdW": -1.18, "HSE06-D3(BJ)": -1.27, "ωB97M-V": -1.31, "spread": "0.42 eV (36%)"}, "vibrations": "calculated", "desorption": {"log10_prefactor_per_second_at_250_C": 19.3, "log10_rate_constant_per_second": {"r²SCAN+rVV10": [6.9, 9.3, 10.9], "rev-vdW-DF2": [10.4, 12.1, "at once"], "optB88-vdW": [6.9, 9.3, 10.9], "HSE06-D3(BJ)": [5.8, 8.4, 10.1], "ωB97M-V": [5.3, 8.0, 9.8], "spread": [5.1, 4.1, null]}}}, "fastest_reaction_by_r²SCAN+rVV10_at_250_C": {"equation": "O–H* + SiMe₃(NMe₂) → O–SiMe₃* + HNMe₂", "sort": "exchange of its NMe₂ with the face's O–H", "lengths_at_its_top_Å": {"O–H, parting": 1.67, "H–N, forming": 1.04, "Si–O, forming": 1.85}, "barrier_eV": {"r²SCAN+rVV10": 0.76, "rev-vdW-DF2": 0.59, "optB88-vdW": 0.73, "HSE06-D3(BJ)": 0.84, "ωB97M-V": 0.98, "spread": "0.39 eV (51%)"}, "top_eV": {"r²SCAN+rVV10": -0.41, "rev-vdW-DF2": -0.29, "optB88-vdW": -0.45, "HSE06-D3(BJ)": -0.43, "ωB97M-V": -0.33, "spread": "0.16 eV (39%)"}, "reaction_energy_with_the_by_product_in_the_gas_eV": {"r²SCAN+rVV10": -0.96, "rev-vdW-DF2": -0.85, "optB88-vdW": -0.94, "HSE06-D3(BJ)": -1.02, "ωB97M-V": -0.95, "spread": "0.17 eV (18%)"}, "desorption_barrier_of_the_by_product_eV": {"r²SCAN+rVV10": 0.95, "rev-vdW-DF2": 0.84, "optB88-vdW": 1.01, "HSE06-D3(BJ)": 0.97, "ωB97M-V": 0.93, "spread": "0.17 eV (18%)"}, "vibrations": "calculated", "log10_prefactor_per_second_at_250_C": 11.8}, "log10_rate_of_the_fastest_reaction_per_site_per_second": {"r²SCAN+rVV10": [1.0, 0.4, -0.1], "rev-vdW-DF2": [-0.4, -0.8, -1.0], "optB88-vdW": [1.5, 0.7, 0.2], "HSE06-D3(BJ)": [1.0, 0.5, 0.0], "ωB97M-V": [-0.3, -0.4, -0.8], "spread": [1.9, 1.5, 1.2]}, "other_reactions": [{"equation": "SiMe₃(NMe₂) → SiMe₃* + NMe₂*, with further changes of bonds", "doubts": ["Some of these results are doubtful; see the notes after them."], "r²SCAN+rVV10": {"reaction_energy_eV": -1.41}, "notes_on_the_results": {"doubts": ["Bonds other than its own changed too, and the energies include that.", "Its reaction energy is that of a lower form of the product, to which no way was calculated."]}}]}}, "inhibitor_layers": {"Ru(0001)": {"form": "a layer of SiC₅H₁₄N from SiMe₃(NMe₂), held by C–Ru and N–Ru bonds (SiMe₃(NMe₂) → SiC₅H₁₄N* + ½ H₂)", "molecules_in_the_cell": 3, "molecules_per_nm2": 1.9, "height_Å": 5.4, "bonds_to_the_face": {"C–Ru": {"for_each_molecule": 3.0, "mean_Å": 2.33}, "N–Ru": {"for_each_molecule": 1.0, "mean_Å": 2.34}}, "share_of_the_face_hidden_from_above": 0.8, "widest_opening_from_above_Å": 1.8, "widest_opening_with_one_missing_Å": 7.6, "energy_of_adding_the_first_eV": {"r²SCAN+rVV10": -1.65, "rev-vdW-DF2": -1.35, "optB88-vdW": -1.29, "spread": "0.36 eV (22%)"}, "loss_by_heat": {"equation": "C₅H₁₄NSi* → CH₂* + C₄H₁₂NSi*", "doubts": ["Only the scission of one of each molecule's Si–C bonds was searched. Its other bonds may part far sooner.", "Some of these results are doubtful; see the notes after them."], "top_eV": {"r²SCAN+rVV10": 0.25, "rev-vdW-DF2": 0.23, "optB88-vdW": 0.3, "spread": "0.07 eV (28%)"}, "vibrations": "calculated and estimated", "log10_rate_of_crossing_its_top_per_molecule_per_second": {"r²SCAN+rVV10": [10.1, 10.6, 11.0], "rev-vdW-DF2": [10.3, 10.8, 11.1], "optB88-vdW": [9.4, 10.1, 10.5], "spread": [0.9, 0.7, 0.6]}, "notes_on_the_results": {"doubts": ["By r²SCAN+rVV10 at 250 °C its product mostly falls back, so its rate of crossing is an upper limit on its decomposing by this path.", "Another proposed path, which might be lower, came to nothing in DFT.", "In C₅H₁₄NSi* → CH₂* + C₄H₁₂NSi* nothing was followed to the gas. Its products were reached by no joined path, and may still lie far above their lowest places. So the molecule may decompose nearly as fast as it crosses that top.", "Its reaction energy is that of a lower form of the product, to which no way was calculated."]}}, "loss_by_H₂O": {"equation": "C₅H₁₄NSi* + H₂O → SiMe₃(NMe₂) + OH*", "doubts": ["Some of these results are doubtful; see the notes after them."], "top_eV": {"r²SCAN+rVV10": 0.43, "rev-vdW-DF2": 0.57, "optB88-vdW": 0.48, "spread": "0.14 eV (33%)"}, "reaction_energy_with_the_by_product_in_the_gas_eV": {"r²SCAN+rVV10": 0.86, "rev-vdW-DF2": 0.68, "optB88-vdW": 0.64, "spread": "0.22 eV (26%)"}, "the_same_with_the_product_settled_to_a_lower_form_which_the_rates_do_not_use_eV": {"r²SCAN+rVV10": 0.73, "rev-vdW-DF2": 0.61, "optB88-vdW": 0.6, "spread": "0.13 eV (18%)"}, "vibrations": "calculated", "log10_rate_per_molecule_per_second": {"r²SCAN+rVV10": [-1.7, -0.8, -0.2], "rev-vdW-DF2": [-3.2, -2.1, -1.3], "optB88-vdW": [-2.2, -1.3, -0.6], "spread": [1.5, 1.3, 1.1]}, "notes_on_the_results": {"doubts": ["The layer is crowded, in that its weakest molecule gains 0.4 eV less than a lone one in r²SCAN+rVV10. Any one molecule's loss can relieve that, so a fast loss may only thin the layer."]}}}, "HfO₂": {"height_Å": 3.5, "bonds_to_the_face": {"Si–O": {"for_each_molecule": 1.0, "mean_Å": 1.66}}, "share_of_the_face_hidden_from_above": 0.76, "widest_opening_from_above_Å": 3.5, "widest_opening_with_one_missing_Å": 5.1, "face's_protons_left_in_the_cell": {"O–H": 5}, "energy_of_adding_the_first_eV": {"r²SCAN+rVV10": -1.02, "rev-vdW-DF2": -0.89, "optB88-vdW": -1.01, "HSE06-D3(BJ)": -1.08, "ωB97M-V": -1.03, "spread": "0.19 eV (19%)"}, "loss_by_heat": {"equation": "C₃H₉OSi* + H* → C₃H₁₀OSi", "top_eV": {"r²SCAN+rVV10": 0.8, "rev-vdW-DF2": 0.73, "optB88-vdW": 0.74, "HSE06-D3(BJ)": 0.8, "ωB97M-V": 0.88, "spread": "0.15 eV (19%)"}, "note": "In r²SCAN+rVV10 its top is crossed far faster than this, and the rate is set by the escape of what leaves.", "reaction_energy_with_the_by_product_adsorbed_eV": {"r²SCAN+rVV10": 0.79, "rev-vdW-DF2": 0.72, "optB88-vdW": 0.72, "HSE06-D3(BJ)": 0.78, "ωB97M-V": 0.82, "spread": "0.10 eV (13%)"}, "reaction_energy_with_the_by_product_in_the_gas_eV": {"r²SCAN+rVV10": 2.28, "rev-vdW-DF2": 2.02, "optB88-vdW": 2.25, "HSE06-D3(BJ)": 2.31, "ωB97M-V": 2.36, "spread": "0.34 eV (15%)"}, "vibrations": "calculated", "log10_rate_per_molecule_per_second": {"r²SCAN+rVV10": [-7.8, -2.8, 0.5], "rev-vdW-DF2": [-4.7, -0.3, 2.6], "optB88-vdW": [-7.4, 0.8], "HSE06-D3(BJ)": [-8.2, -3.1, 0.3], "ωB97M-V": [-8.7, -3.6, -0.1]}}, "loss_by_H₂O": {"equation": "C₃H₉OSi* + H₂O → C₃H₁₀OSi + OH*", "top_eV": {"r²SCAN+rVV10": 0.07, "rev-vdW-DF2": 0.14, "optB88-vdW": 0.12, "HSE06-D3(BJ)": 0.21, "ωB97M-V": 0.15, "spread": "0.14 eV"}, "reaction_energy_with_the_by_product_in_the_gas_eV": {"r²SCAN+rVV10": 0.47, "rev-vdW-DF2": 0.45, "optB88-vdW": 0.6, "HSE06-D3(BJ)": 0.62, "ωB97M-V": 0.55, "spread": "0.17 eV (36%)"}, "vibrations": "calculated", "log10_rate_per_molecule_per_second": {"r²SCAN+rVV10": [0.6, 1.0, 1.1], "rev-vdW-DF2": [0.1, 0.3, 0.5], "optB88-vdW": [0.1, 0.5, 0.7], "HSE06-D3(BJ)": [-0.7, -0.3, 0.0], "ωB97M-V": [-0.4, 0.3, 0.5], "spread": [1.3, 1.3, 1.1]}}}}, "precursor_on_a_full_layer": {"HfO₂": {"note": "These take the layer as given, though r²SCAN+rVV10 doesn't show it to stay at 350 °C.", "cell": "1.19 nm², with 141 atoms in the slab and its layer, 1×1 k-points and a cutoff of 540 eV", "not_searched": ["The clean face's reaction HfCp(OMe)₃ → Hf(C₅H₅)(OMe)₂* + OMe* wasn't searched here."], "whole_molecule": {"held_by": "hydrogen bonding of its O to the face's H", "shortest_distances_Å": {"its O to the face's H": 2.15}, "height_of_its_Hf_above_the_undisturbed_layer's_highest_heavy_atom_Å": -0.2, "bader_charge_of_the_bound_molecule_e": -0.01, "binding_energy_eV": {"r²SCAN+rVV10": -0.9, "rev-vdW-DF2": -0.73, "optB88-vdW": -1.16, "HSE06-D3(BJ)": -0.99, "ωB97M-V": -1.02, "spread": "0.43 eV (48%)"}, "vibrations": "estimated", "desorption": {"log10_prefactor_per_second_at_250_C": 18.3, "log10_rate_constant_per_second": {"r²SCAN+rVV10": [8.9, 10.8, 12.0], "rev-vdW-DF2": [10.9, 12.4, "at once"], "optB88-vdW": [5.9, 8.3, 9.9], "HSE06-D3(BJ)": [7.9, 9.9, 11.2], "ωB97M-V": [7.5, 9.6, 11.0], "spread": [5.0, 4.1, null]}}}, "fastest_reaction_by_r²SCAN+rVV10_at_250_C": {"equation": "O–H* + HfCp(OMe)₃ → O–Hf(C₅H₅)(OMe)₂* + MeOH", "sort": "exchange of its OMe with the face's O–H", "lengths_at_its_top_Å": {"O–H, parting": 1.31, "H–O, forming": 1.1, "Hf–O, forming": 2.62}, "reaction_energy_with_the_by_product_in_the_gas_eV": {"r²SCAN+rVV10": 0.0, "rev-vdW-DF2": 0.29, "optB88-vdW": -0.06, "HSE06-D3(BJ)": -0.14, "ωB97M-V": -0.22, "spread": "0.51 eV"}, "vibrations": "calculated and estimated", "log10_prefactor_per_second_at_250_C": 7.2}, "log10_rate_of_the_fastest_reaction_per_site_per_second": {"r²SCAN+rVV10": [-9.4, -9.0, -8.7], "rev-vdW-DF2": [-13.7, -12.5, -11.7], "optB88-vdW": [-8.0, -7.9, -7.8], "HSE06-D3(BJ)": [-9.5, -9.1, -8.8], "ωB97M-V": [-7.6, -7.5, -7.5], "spread": [6.1, 5.0, 4.2]}, "other_reactions": [{"equation": "O–H* + HfCp(OMe)₃ → O–Hf(OMe)₃* + CpH", "r²SCAN+rVV10": {"reaction_energy_with_the_by_product_in_the_gas_eV": -0.59}}]}}, "precursor_on_a_layer_with_one_molecule_missing": {"Ru(0001)": {"note": "These take the layer as given, though r²SCAN+rVV10 doesn't show it to stay at 150 or 250 or 350 °C.", "cell": "1.57 nm², with 142 atoms in the slab and its layer, 2×2 k-points and a cutoff of 540 eV", "not_searched": ["No further reaction was searched, since in the learned potential the precursor reacts freely with the face itself."], "whole_molecule": {"held_by": "bonding of its Hf to the face's Ru and bonding of its O to the face's Ru", "shortest_distances_Å": {"its O to the face's Ru": 2.14, "its Hf to the face's Ru": 2.58}, "height_of_its_Hf_above_the_undisturbed_layer's_highest_heavy_atom_Å": -2.2, "bader_charge_of_the_bound_molecule_e": -0.33, "binding_energy_eV": {"r²SCAN+rVV10": -2.44, "rev-vdW-DF2": -1.84, "optB88-vdW": -2.07, "spread": "0.60 eV (25%)"}, "vibrations": "estimated", "desorption": {"log10_prefactor_per_second_at_250_C": 23.6, "log10_rate_constant_per_second": {"r²SCAN+rVV10": [-4.6, 0.8, 4.5], "rev-vdW-DF2": [2.6, 6.6, 9.3], "optB88-vdW": [-0.1, 4.4, 7.5], "spread": [7.2, 5.8, 4.8]}}}, "fastest_reaction_by_r²SCAN+rVV10_at_250_C": {"equation": "HfCp(OMe)₃ → C₈H₁₃HfO₃* + H*, by C–H scission", "doubts": ["Some of these results are doubtful; see the notes after them."], "sort": "scission of one of its C–H bonds", "lengths_at_its_top_Å": {"C–H, parting": 1.49}, "barrier_eV": {"r²SCAN+rVV10": 0.5, "rev-vdW-DF2": 0.5, "optB88-vdW": 0.61, "spread": "0.11 eV (22%)"}, "top_eV": {"r²SCAN+rVV10": -1.94, "rev-vdW-DF2": -1.34, "optB88-vdW": -1.46, "spread": "0.60 eV (31%)"}, "vibrations": "estimated", "log10_prefactor_per_second_at_250_C": 12.8, "notes_on_the_results": {"doubts": ["Its saddle wasn't followed down to the reactants and the products."]}}, "log10_rate_of_the_fastest_reaction_per_site_per_second": {"r²SCAN+rVV10": [4.1, 4.1, 4.1], "rev-vdW-DF2": [4.1, 4.1, 3.9], "optB88-vdW": [4.1, 4.1, 4.0], "spread": [0.0, 0.0, 0.2]}}, "HfO₂": {"note": "These take the layer as given, though r²SCAN+rVV10 doesn't show it to stay at 350 °C.", "cell": "1.19 nm², with 129 atoms in the slab and its layer, 1×1 k-points and a cutoff of 540 eV", "not_searched": ["The clean face's reaction HfCp(OMe)₃ → Hf(C₅H₅)(OMe)₂* + OMe* wasn't searched here."], "whole_molecule": {"held_by": "bonding of its O to the face's Hf, bonding of its Hf to the face's O and hydrogen bonding of its O to the face's H", "shortest_distances_Å": {"its O to the face's H": 1.58, "its Hf to the face's O": 2.4, "its O to the face's Hf": 2.35}, "height_of_its_Hf_above_the_undisturbed_layer's_highest_heavy_atom_Å": -2.6, "bader_charge_of_the_bound_molecule_e": 0.04, "binding_energy_eV": {"r²SCAN+rVV10": -1.62, "rev-vdW-DF2": -1.2, "optB88-vdW": -1.65, "HSE06-D3(BJ)": -1.68, "ωB97M-V": -1.77, "spread": "0.57 eV (35%)"}, "vibrations": "estimated", "desorption": {"log10_prefactor_per_second_at_250_C": 23.0, "log10_rate_constant_per_second": {"r²SCAN+rVV10": [5.1, 8.5, 10.8], "rev-vdW-DF2": [10.1, 12.6, "at once"], "optB88-vdW": [4.7, 8.2, 10.6], "HSE06-D3(BJ)": [4.4, 7.9, 10.3], "ωB97M-V": [3.3, 7.1, 9.6], "spread": [6.8, 5.5, null]}}}, "fastest_reaction_by_r²SCAN+rVV10_at_250_C": {"equation": "O–H* + HfCp(OMe)₃ → O–Hf(C₅H₅)(OMe)₂* + MeOH", "doubts": ["Some of these results are doubtful; see the notes after them."], "sort": "exchange of its OMe with the face's O–H", "lengths_at_its_top_Å": {"O–H, parting": 1.27, "H–O, forming": 1.15, "Hf–O, forming": 2.04}, "barrier_eV": {"r²SCAN+rVV10": 0.86, "rev-vdW-DF2": 0.82, "optB88-vdW": 0.86, "HSE06-D3(BJ)": 0.84, "ωB97M-V": 1.0, "spread": "0.18 eV (21%)"}, "top_eV": {"r²SCAN+rVV10": -0.77, "rev-vdW-DF2": -0.38, "optB88-vdW": -0.79, "HSE06-D3(BJ)": -0.84, "ωB97M-V": -0.77, "spread": "0.46 eV (60%)"}, "reaction_energy_with_the_by_product_in_the_gas_eV": {"r²SCAN+rVV10": -0.26, "rev-vdW-DF2": 0.04, "optB88-vdW": -0.3, "HSE06-D3(BJ)": -0.44, "ωB97M-V": -0.31, "spread": "0.48 eV (185%)"}, "vibrations": "calculated and estimated", "log10_prefactor_per_second_at_250_C": 12.8, "notes_on_the_results": {"doubts": ["In DFT its products didn't keep the equation's bonds while they lay together on the surface, so only their energy apart is given.", "Other bonds changed too, or an inhibitor was pushed up, and the energies include that."]}}, "log10_rate_of_the_fastest_reaction_per_site_per_second": {"r²SCAN+rVV10": [1.4, 0.6, -0.3], "rev-vdW-DF2": [-2.3, -2.8, -3.3], "optB88-vdW": [2.1, 0.9, 0.0], "HSE06-D3(BJ)": [3.0, 1.6, 0.4], "ωB97M-V": [1.1, 0.9, -0.2], "spread": [5.3, 4.4, 3.7]}, "other_reactions": [{"equation": "O–H* + HfCp(OMe)₃ → O–Hf(OMe)₃* + CpH", "doubts": ["Some of these results are doubtful; see the notes after them."], "r²SCAN+rVV10": {"reaction_energy_with_the_by_product_in_the_gas_eV": -1.81}, "notes_on_the_results": {"doubts": ["Other bonds changed too, or an inhibitor was pushed up, and the energies include that."]}}]}}, "comparison": {"about": "These are calculated steps on ideal slabs, and no forecast of whether or where a film grows, even where the methods agree. A rule that we built on such steps called 22 of 50 published cases of selective deposition rightly (44%), where always saying “no selectivity” gets 25. What follows comes from the same states as the rates above. The precursor's uptake is how often an empty site gains it for at least a second. Where the bound molecule stays that long, every collision is assumed to count, less any that a calculated saddle before that state turns back. Otherwise it's the collisions times the chance of its likeliest reaction that leaves its central atom there. It has a range where a product can fall back or carry that atom off, or where the whole molecule, if it ignored its neighbours, would fill most sites but leaves within a second, as the further step that uses that state up takes a second or no time. Where r²SCAN+rVV10 has a by-product leave within that second, its calculated exit is the further step, and gives no range. By our own criterion the inhibitor stays where a lone molecule takes the layer's form within 100 s at 100 Pa, and then can't return to the gas within a second. A form that loses an H to a metal, or an acidic one to a bare metallic nitride's N or a metal's adsorbed O (whose hop to the metal is assumed), stays instead unless it's over 0.2 eV uphill in free energy, with that H adsorbed or gone as H₂ at 0.1 Pa, and always where we lack the H's energy. The layer is then taken to be complete, unless heat removes one of its molecules, or takes one over the top of a scission on a metal (other than a β hydrogen's), within a second, which may only thin it, and the precursor then has no rate. Nor has it where a form that wouldn't last crosses such a top, or loses one of two fragments other than H, sooner than it returns to the gas. Otherwise, where no form stays the surface is taken to be clean, though a few molecules may still break there, and where only another form does, whose layer wasn't calculated, the precursor has no rate. A layer is full by our own cut-off on what a further molecule gains, and a missing molecule's site is as it was before the inhibitor came. Further bonds, cross-links and reactions of a molecule's leftover ligands are left out, and only a few sorts of loss were searched. A form that has given off a by-product is assumed not to return, though on a hydroxylated oxide it might, by taking a neighbouring OH's proton.", "the_inhibitor's_fate": {"Ru(0001)": {"note": "These leave out a possible way of decomposing, which wasn't searched.", "r²SCAN+rVV10": ["thins or decomposes", "thins or decomposes", "thins or decomposes"], "rev-vdW-DF2": ["thins or decomposes", "thins or decomposes", "thins or decomposes"], "optB88-vdW": ["thins or decomposes", "thins or decomposes", "thins or decomposes"]}, "HfO₂": {"r²SCAN+rVV10": ["stays", "stays", "thins or decomposes"], "rev-vdW-DF2": ["stays", "stays", "thins or decomposes"], "optB88-vdW": ["stays", "stays", "thins or decomposes"], "HSE06-D3(BJ)": ["stays", "stays", "thins or decomposes"], "ωB97M-V": ["stays", "stays", "stays"]}}, "log10_of_the_precursor's_uptake_on_Ru(0001)_over_that_on_HfO₂": {"without the inhibitor": {"r²SCAN+rVV10": [0.0, 0.0, 0.0], "rev-vdW-DF2": [0.0, 0.0, 0.1], "optB88-vdW": [0.0, 0.0, 0.0], "spread": [0.0, 0.0, 0.1]}}, "at_250_C": {"the inhibitor": "By r²SCAN+rVV10, on Ru(0001) the inhibitor thins or decomposes, and on HfO₂ it stays. On Ru(0001) heat breaks up a better-held molecule of the layer in very roughly 10^-11 s (C₅H₁₄NSi* → CH₂* + C₄H₁₂NSi*, -0.7 eV), though its fragments may rejoin. What that leaves can differ from the calculated gap. On Ru(0001) H₂O removes a better-held molecule of the layer in about 10^1 s (C₅H₁₄NSi* + H₂O → SiMe₃(NMe₂) + OH*, +0.9 eV), which may only thin it, as it's crowded. What that leaves can differ from the calculated gap. On HfO₂ heat removes a better-held molecule of the layer in about 10^3 s (C₃H₉OSi* + H* → C₃H₁₀OSi, +2.3 eV). What that leaves can differ from the calculated gap. On HfO₂ H₂O removes a better-held molecule of the layer in about 10^-1 s (C₃H₉OSi* + H₂O → C₃H₁₀OSi + OH*, +0.5 eV). What that leaves can differ from the calculated gap. On HfO₂ one more molecule would still lower the free energy, by about 0.8 eV, so a real layer is probably denser, and may block better. The film's own surface is like HfO₂, so in this model further doses of the inhibitor would fare on the film as they do there.", "without the inhibitor": "By r²SCAN+rVV10, on Ru(0001) the precursor binds by 3.0 eV and stays, and is assumed to be taken up at every collision, which is an upper limit, as any barrier on its way in is left out. On HfO₂ the precursor binds by 2.9 eV and stays, and is assumed to be taken up at every collision, which is an upper limit, as any barrier on its way in is left out. Its calculated uptake is within tenfold on the two by all 3 methods. It's over 1 s⁻¹ on both by all 3 methods."}}, "run_times": {"about": "Measured hours of all the calculations that this pair draws on, most of which other records share. A card is a GPU.", "programs": ["dft", "dft", "PET-MAD-S 1.6.0", "simple-dftd3 1.7"], "r²SCAN+rVV10": {"core_hours": 2350.17}, "rev-vdW-DF2": {"core_hours": 215.17}, "optB88-vdW": {"core_hours": 242.21}, "HSE06-D3(BJ)": {"core_hours": 128.49, "card_hours": 0.22}, "ωB97M-V": {"core_hours": 611.79, "card_hours": 0.48}, "searches, and other runs": {"core_hours": 874.62, "card_hours": 0.37}}}